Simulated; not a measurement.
{"formula": "ZrSiS", "space_group": "P4/nmm", "property": "the phonon spectrum, its stability, and the vibrational entropy and zero-point energy", "method": {"name": "harmonic phonons, starting from the crystal as relaxed in r²SCAN", "program": "dft", "settings": {"functional": "PBEsol"}, "run_in": "PBEsol", "as_run": ["The crystal was first relaxed again in that method, from 17.10 to 16.57 Å³ per atom."], "by_quantity": ["standard entropy: PBEsol, harmonic, at 298 K, on the crystal relaxed again in that", "heat capacity: PBEsol, harmonic, at constant volume, at 298 K, on the crystal relaxed again in that", "highest phonon at Γ without LO–TO splitting: PBEsol, harmonic, on the crystal relaxed again in that"], "in_general": "Force constants come from frozen waves, after relaxing the crystal again if the functional is another, and the LO–TO splitting from Born charges. Anharmonicity is left out, so a structure that heat keeps stable can have imaginary modes. Soft modes depend strongly on the cell, and therefore on the functional. Nine in ten simple crystals' entropies lie within 6% of measured ones (76 tests; CRC Handbook; Robie and Hemingway, 1995). The DFT code gives the forces and Born charges. Our own scripts find the force constants and frequencies at the calculated wavevectors. phonopy interpolates between them, and the scripts sum over its modes."}, "notes": ["Dispersion: every mode's frequency in cm⁻¹ along three lines from Γ, in the reciprocal axes of the conventional cell, up to the wave that doubles the primitive cell. A point with * is interpolated."], "structure": {"origin_choice": 2, "cell": {"a": 3.549, "c": 8.145}, "sites": [["Zr", "2c", 0.25, 0.25, 0.2684], ["Si", "2a", 0.75, 0.25, 0], ["S", "2c", 0.25, 0.25, 0.6228]], "relaxed_in": "r²SCAN", "starting_structure": "a measured one from the Crystallography Open Database"}, "values": {"has_no_imaginary_phonon_by_PBEsol": true, "lowest_optical_phonon_at_Γ_(negative_if_imaginary)_by_PBEsol_in_cm⁻¹": 134, "highest_phonon_at_Γ_without_the_LO_shift_by_PBEsol_in_cm⁻¹": 364, "lowest_phonon_among_the_waves_that_double_the_cell_(negative_if_imaginary)_by_PBEsol_in_cm⁻¹": 73, "most_imaginary_phonon_(negative_or_0_if_there_is_none)_by_PBEsol_in_cm⁻¹": 0, "top_of_the_phonon_spectrum_by_PBEsol_in_cm⁻¹": 415, "mean_phonon_frequency_by_PBEsol_in_cm⁻¹": 259, "ratio_of_the_lowest_phonon_gap's_upper_edge_to_its_lower_(1_if_there_is_no_gap)_by_PBEsol": 1, "zero-point_energy_by_PBEsol_in_meV_per_atom": 48.2, "vibrational_entropy_at_298_K_by_PBEsol_in_J/(K·mol_of_atoms)": 22.5, "harmonic_heat_capacity_at_298_K_by_PBEsol_in_J/(K·mol_of_atoms)": 21.7}, "notes_on_the_results": {"notes": ["Harmonic phonons with PBEsol, by frozen waves at 12 distinct wavevectors, interpolated by phonopy from a superlattice that is at least 14 Å across. The crystal was first relaxed again in that method, from 17.10 to 16.57 Å³ per atom. The electrons are smeared by 0.15 eV, which weakens any anomaly that comes from the Fermi surface.", "Structure in PBEsol: {\"group\": \"P4/nmm\", \"origin\": 2, \"cell\": {\"a\": 3.517, \"c\": 8.037}, \"sites\": [[\"Zr\", \"2c\", 0.25, 0.25, 0.2707], [\"Si\", \"2a\", 0.75, 0.25, 0], [\"S\", \"2c\", 0.25, 0.25, 0.6205]]} Neighbours: Zr has 5 S (4 at 2.64 and 1 at 2.81 Å), 4 Si at 2.80 Å and 4 Zr at 3.52 Å. Si has 4 Si at 2.49 Å and 4 Zr at 2.80 Å. S has 5 Zr (4 at 2.64 and 1 at 2.81 Å) [SZr₅ square pyramid].", "Stability: no mode is imaginary at the wavevectors that were calculated, and the interpolation finds none between them, though it can miss a weak instability to a uniform strain.", "At Γ the optical modes are at 134 (×2), 196 (×2), 205, 275, 289 (×2), 293, 303, 322 (×2), 344 and 364 (×2) cm⁻¹. The whole spectrum's top is 415 cm⁻¹.", "On the zone's boundary, where a wave doubles the cell, the lowest mode at each point is 73 cm⁻¹ at Z, 159 cm⁻¹ at R, 165 cm⁻¹ at M, 172 cm⁻¹ at X and 176 cm⁻¹ at A. The softest has 62% of its kinetic energy on Zr, 28% on Si and 10% on S, and moves the atoms mostly perpendicular to c. Si moves furthest.", "The spectrum has no gap wider than 6 cm⁻¹.", "The mean frequency is 259 cm⁻¹. By element it is 193 for Zr, 308 for Si and 277 for S. At 298 K the root-mean-square displacement along one axis, averaged over all directions, is 0.057 Å for Zr, 0.066 Å for Si and 0.066 Å for S.", "The zero-point energy is 48.2 meV per atom, and the vibrational free energy, with it, is 18 meV per atom at 298 K, −80 at 600 K and −268 at 1000 K. At 298 K the entropy is 22.5 and the heat capacity at constant volume 21.7 J/(K·mol of atoms), which is 87% of 3R. These leave out anharmonicity, thermal expansion and the electrons' part.", "Along (ζ, 0, 0), ζ = 0: 0 (×3), 134 (×2), 196 (×2), 205, 275, 289 (×2), 293, 303, 322 (×2), 344, 364 (×2); ζ = 1/8*: 50, 61, 84, 143, 147, 193, 209, 227, 273, 282, 289, 299, 307, 319, 327, 339, 368, 372; ζ = 1/4: 99, 114, 152, 161, 172, 190, 240, 267, 268, 272, 287, 300, 309, 324, 327, 335, 369, 384; ζ = 3/8*: 142, 155, 177, 182, 193, 198, 251, 255, 276, 284, 292, 304, 321, 322, 336, 338, 353, 383; ζ = 1/2: 172 (×2), 179 (×2), 206 (×2), 245 (×2), 280 (×2), 313 (×2), 319 (×2), 338 (×2), 362 (×2).", "Along (ζ, ζ, 0), ζ = 0: as above; ζ = 1/8*: 68, 71, 123, 151, 156, 194, 202, 256, 271, 277, 290, 305, 307, 320, 326, 337, 366, 376; ζ = 1/4: 119, 133, 168, 191, 193, 199, 208, 254, 261, 288, 309, 311, 314, 325, 333, 336, 345, 387; ζ = 3/8*: 152, 175, 180, 184, 195, 199, 208, 248, 256, 261, 287, 298, 313, 324, 332, 341, 399, 402; ζ = 1/2: 165 (×2), 190 (×2), 194 (×2), 202 (×2), 266 (×2), 288 (×2), 314 (×2), 345 (×2), 414 (×2).", "Along (0, 0, ζ), ζ = 0: as above; ζ = 1/8*: 22 (×2), 34, 130 (×2), 197 (×2), 200, 276, 288 (×2), 293, 303, 323 (×2), 345, 364 (×2); ζ = 1/4*: 43 (×2), 67, 121 (×2), 186, 201 (×2), 279, 285 (×2), 292, 303, 325 (×2), 346, 365 (×2); ζ = 3/8*: 63 (×2), 97, 108 (×2), 167, 205 (×2), 281, 282 (×2), 291, 303, 326 (×2), 348, 365 (×2); ζ = 1/2: 73 (×2), 99 (×2), 113, 154, 206 (×2), 281 (×2), 282, 290, 303, 327 (×2), 348, 365 (×2)."]}, "run_times": {"this_calculation": ["PBEsol single point, 3 runs (6 atoms): from 2 s (100 k-points) to 9 s (1,024 k-points) on 4 vCPUs (Intel Xeon), summing to 20 s.", "PBEsol single point, 37 runs: from 4 s (6 atoms, 1,024 k-points) to 68 s (24 atoms, 256 k-points) on 16 vCPUs, summing to 14 min.", "PBEsol relaxation (6 atoms, 384 k-points, 6 steps): 21 s on 4 vCPUs (Intel Xeon).", "phonopy, phonon spectrum and thermal properties from given force constants (6 atoms): 2 s on 4 vCPUs (AMD EPYC).", "phonopy, phonon dispersion from given force constants (6 atoms): 2 s on 4 vCPUs (AMD EPYC).", "Together these used 3.9 vCPU-hours."]}}